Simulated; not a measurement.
{"conductor": "RuAl (CsCl type)", "grain_boundary": "asymmetric 38.8° boundary (-8 -11 10)/(16 -5 -2) (Σ95)", "series": ["Asymmetric high-angle grain boundaries in RuAl (CsCl type)", "The asymmetric 38.8° boundary (-8 -11 10)/(16 -5 -2) (Σ95) in cubic conductors"], "method_of_the_energies": "Plane-wave PAW DFT in our DFT code, at 0 K, without vibrations or spin–orbit coupling. The periodic cell has 372 atoms, and two boundaries about 17 Å apart, which an inversion makes alike. r²SCAN relaxed its atoms (to 0.015 eV/Å, on a coarser mesh, and without the program's test for saddles) and its third vector. The energies are single points on a mesh of 14 k-points in the whole zone, in a single layer along the normal, with a Gaussian smearing of 0.15 eV extrapolated to none, and with the search for lower electronic states on. Those in PBEsol and RPBE are on r²SCAN's structures, scaled evenly to each method's own bulk volume. The plane waves fade out smoothly around 450 eV in r²SCAN, 450 eV in PBEsol and 450 eV in RPBE. The boundary's energy is the excess over the perfect crystal, on the same k-points in the plane, so that much of their error cancels.", "method_of_the_resistance": "Landauer transmission at zero bias between two semi-infinite perfect crystals, from plane-wave PAW DFT in our DFT code, in r²SCAN, PBEsol and LAK (the meta-GGA of Lebeda, Aschebrock and Kümmel), all on one structure. The junction's potential comes from a slab of 527 atoms, with about 15 Å or more of each crystal, k-points that span 38 Å or more, a Gaussian smearing of 0.1 eV and no search for lower electronic states. Each crystal's potential comes from a bulk run of its own. The plane waves fade out smoothly around 450 eV in r²SCAN, 360 eV in PBEsol and 570 eV in LAK. The conductance per area, G, is averaged over the electrons' energies at 300 K, with the atoms at rest, and is summed over 42 inequivalent k-points in r²SCAN, on a fixed mesh of 10×8. With G₁ and G₂ the perfect crystals' ballistic conductances, the specific resistance is 1/G − (1/G₁ + 1/G₂)/2, a formula that takes the arriving electrons' directions to be randomised. 1 fΩ m² is 10⁻¹⁵ Ω m². The junction is one boundary of the periodic cell, cut midway to the next on each side, and not relaxed again. The program's second, refined self-consistent run was left out.", "structure_found_by": "Learned potentials only proposed the structures. 4 independent searches, and one more from their best, made 9,912 trials on the learned NEP89 and PET-MAD-XS, many with annealing, that varied the grains' slide and the boundary's number of atoms, and exchanged unlike atoms, at the crystal's own composition. The learned PET-MAD ranked the best, and another learned potential annealed the lowest again. r²SCAN relaxed 18 candidates, and this is the lowest that ended soundly, as the relaxation's mesh ranked them. No larger repeat was tried, and the search kept the boundary to a layer about 10 Å thick.", "tests": "These tests began from our usual meshes, which have a single layer of k-points along the normal. We tested one randomly drawn high-angle boundary in each of nine conductors, in r²SCAN. Grains about 1.7 times as thick changed the energy by at most 3%. Outside MoSi2, they changed the resistance by 4% in Cu and by under 2% in the rest. In six, 18 Å of each crystal in place of 11, and a finer sum over k-points, each changed the resistance by under 1%. MoSi2's changed by 7% with a longer slab and by 2% with a finer sum. Searches twice as long, from other seeds, changed the energy by at most 1.9% for eight boundaries in elemental metals and eight in compounds, but two of their resistances by 5 and 9%. For one boundary each in CoAl, RhAl, IrAl, NiSi and NiSi2, 22 Å of each crystal in place of 15 changed the resistance by at most 0.4%, though a crystal's potential had strayed by up to 0.5 eV. On 15 ordered grain boundaries in 11 conductors, 25 Å of each crystal in the slab changed the resistance by at most 0.5%. As a second code, SIESTA with TBtrans repeated 21 of our smaller general boundaries and faults in PBEsol, on the same structures and by the same formula. Of those, 9 had guests, and all were drawn at random. Our DFT code's whole resistance differed from SIESTA's by a median 0.9%, and by at most 19%.", "lab_check": "We found no usable measurement of the resistance of a boundary or fault in such a compound. On elemental metals' clean boundaries this method missed its lab check, as in earlier studies, since real polycrystals resisted up to several times as much. These energies haven't been compared with measurements.", "geometry": {"chosen": "At random, from the boundaries with unlike planes on the two sides that fit a small periodic cell, are turned by over 15° and lie over 10° from a symmetric one, leaving out those near Σ3 to Σ11. It stands for a general boundary, but isn't a draw from a real film's.", "lower grain": {"plane": "(-8 -11 10)", "along_x": "[-1 -2 -3]"}, "upper grain": {"plane": "(16 -5 -2)", "along_x": "[-1 -2 -3]"}, "disorientation_deg": 38.8, "that_smallest_equivalent_rotation's_axis_from_the_boundary's_normal_deg": 90, "sigma": 95, "largest_strain_of_either_grain_in_the_plane_percent": 0.0, "r²SCAN_lattice_constants_A": [2.983, 2.983, 2.983]}, "doubts": ["Some of these results are doubtful; see the notes after them."], "energy_J_m2": {"r²SCAN": 1.79, "PBEsol": 1.79, "RPBE": 1.6}, "resistance": {"r²SCAN": {"specific_resistance_fOhm_m2": 1.53, "conductance_per_fOhm_m2": 0.4408, "perfect_crystal's_ballistic_conductance_per_fOhm_m2": {"lower grain": 1.38, "upper grain": 1.31}, "percent_of_channels_reflected": {"lower grain": 68.1, "upper grain": 66.4}, "percent_that_must_reflect_for_want_of_a_channel_at_the_same_wavevector_of_this_cell": {"lower grain": 6.0, "upper grain": 1.0}, "change_in_the_resistance_on_every_other_k_point_percent": -0.4}, "PBEsol": {"specific_resistance_fOhm_m2": 1.44, "conductance_per_fOhm_m2": 0.4589, "perfect_crystal's_ballistic_conductance_per_fOhm_m2": {"lower grain": 1.38, "upper grain": 1.32}, "percent_of_channels_reflected": {"lower grain": 66.8, "upper grain": 65.1}, "percent_that_must_reflect_for_want_of_a_channel_at_the_same_wavevector_of_this_cell": {"lower grain": 6.0, "upper grain": 1.0}, "change_in_the_resistance_on_every_other_k_point_percent": -0.4}, "LAK": {"specific_resistance_fOhm_m2": 1.63, "conductance_per_fOhm_m2": 0.4203, "perfect_crystal's_ballistic_conductance_per_fOhm_m2": {"lower grain": 1.38, "upper grain": 1.3}, "percent_of_channels_reflected": {"lower grain": 69.6, "upper grain": 67.8}, "percent_that_must_reflect_for_want_of_a_channel_at_the_same_wavevector_of_this_cell": {"lower grain": 7.0, "upper grain": 1.0}, "change_in_the_resistance_on_every_other_k_point_percent": -0.4}}, "its_range_across_methods_as_percent_of_their_mean": 12.8, "resistivity_that_one_such_boundary_across_a_line_every_10_nm_would_add_uOhm_cm": {"r²SCAN": 15.3, "PBEsol": 14.4, "LAK": 16.3}, "resistance_over_that_of_a_wall_that_scatters_every_electron_at_random": {"r²SCAN": 2.1, "PBEsol": 1.9, "LAK": 2.2}, "copper_by_the_same_methods": {"of": "the same boundary", "specific_resistance_fOhm_m2": {"r²SCAN": 0.206, "PBEsol": 0.206, "LAK": 0.211}, "this_one's_over_that": {"r²SCAN": 7.4, "PBEsol": 7.0, "LAK": 7.7}}, "another_form_of_this_boundary": {"about": "In r²SCAN, the highest form on which one of the searches ended, as the relaxation's mesh ranked them.", "energy_J_m2": 1.81, "specific_resistance_fOhm_m2": 1.27}, "the_boundary": {"about": "In r²SCAN, against the perfect crystal with as many atoms. An atom is disturbed if its dozen or so nearest neighbours lie, as a root mean square, over 0.26 Å from their places on either side, where one of the wrong element counts as missing.", "repeat's_area_A2": 150.2, "excess_volume_A3_per_A2": 0.34, "disturbed_atoms_per_nm2": 40.6, "thickness_of_their_layer_A": 6.6, "change_in_pairs_within_2.78_A_per_nm2": {"Al–Al": 11.3, "Al–Ru": -36.6, "Ru–Ru": 12.0}, "shortest_distances_A": {"Al–Al": {"here": 2.53, "in_the_bulk": 2.98}, "Al–Ru": {"here": 2.3, "in_the_bulk": 2.58}, "Ru–Ru": {"here": 2.33, "in_the_bulk": 2.98}}, "roomiest_hole's_distance_to_its_atoms_A": {"here": 2.19, "in_the_bulk": 1.67}}, "structure": {"repeat_in_the_plane_A": [[11.1615, 0.0, 0.0], [-2.3917, 13.4591, 0.0]], "lower_crystal": {"fills_the_heights_below_A": -0.044, "vectors_A": [[-11.1615, 0.0, 0.0], [2.3917, -13.4591, 0.0], [3.9863, 1.3695, 0.1767]], "atoms_A": [["Ru", 4.385, 6.73, 0.0], ["Al", 1.993, 7.296, -0.795]]}, "atoms_between_A": [["Ru", 4.385, 6.73, 0.0], ["Al", 1.992, 0.688, 0.075], ["Ru", 8.366, 8.1, 0.198], ["Al", 5.972, 2.063, 0.276], ["Ru", 1.204, 9.468, 0.366], ["Al", 9.962, 3.435, 0.444], ["Ru", 5.182, 10.835, 0.533], ["Al", 2.787, 4.799, 0.629], ["Ru", -1.989, 12.204, 0.711], ["Al", 6.77, 6.161, 0.792], ["Ru", 4.388, 0.121, 0.871], ["Al", -0.392, 7.527, 0.94], ["Ru", 8.369, 1.494, 1.028], ["Al", 3.593, 8.901, 1.162], ["Ru", 1.198, 2.853, 1.218], ["Al", 7.575, 10.266, 1.352], ["Ru", 5.169, 4.237, 1.426], ["Al", 0.409, 11.635, 1.527], ["Ru", 9.159, 5.605, 1.602], ["Al", 4.39, 13.019, 1.694], ["Ru", 2.002, 6.983, 1.775], ["Al", 10.758, 0.923, 1.843], ["Ru", 5.973, 8.335, 1.943], ["Al", 3.583, 2.297, 2.038], ["Ru", -1.183, 9.699, 2.101], ["Al", 7.566, 3.662, 2.187], ["Ru", 2.805, 11.08, 2.28], ["Al", 0.408, 5.031, 2.329], ["Ru", 6.781, 12.432, 2.474], ["Al", 4.375, 6.4, 2.604], ["Ru", 1.996, 0.352, 2.627], ["Al", 8.359, 7.773, 2.756], ["Ru", 5.971, 1.741, 2.833], ["Al", 1.21, 9.148, 2.962], ["Ru", 9.96, 3.106, 2.987], ["Al", 5.191, 10.505, 3.112], ["Ru", 2.783, 4.467, 3.205], ["Al", -1.981, 11.853, 3.273], ["Ru", 6.763, 5.826, 3.355], ["Al", 1.997, 13.257, 3.428], ["Ru", -0.398, 7.193, 3.479], ["Al", 8.378, 1.159, 3.547], ["Ru", 3.604, 8.572, 3.754], ["Al", 1.197, 2.502, 3.786], ["Ru", 7.575, 9.926, 3.923], ["Al", 5.154, 3.904, 4.056], ["Ru", 0.412, 11.332, 4.089], ["Al", 9.136, 5.256, 4.196], ["Ru", 4.405, 12.686, 4.257], ["Al", 2.0, 6.664, 4.354], ["Ru", 10.774, 0.56, 4.382], ["Al", 5.968, 8.0, 4.506], ["Ru", 3.584, 1.961, 4.604], ["Al", -1.165, 9.358, 4.619], ["Ru", 7.559, 3.309, 4.742], ["Al", 2.823, 10.743, 4.792], ["Ru", 0.393, 4.698, 4.85], ["Al", 6.795, 12.061, 5.054], ["Al", 1.987, 0.023, 5.19], ["Ru", 4.354, 6.074, 5.221], ["Ru", 8.345, 7.431, 5.323], ["Al", 5.947, 1.402, 5.419], ["Al", 9.962, 2.778, 5.523], ["Ru", 1.236, 8.831, 5.572], ["Ru", 5.202, 10.16, 5.766], ["Al", 2.764, 4.142, 5.795], ["Al", 6.75, 5.429, 5.845], ["Ru", -1.97, 11.502, 5.877], ["Al", -0.44, 6.853, 5.903], ["Ru", 2.013, 12.929, 6.0], ["Ru", 8.423, 0.814, 6.062], ["Ru", 1.165, 2.167, 6.353], ["Al", 3.587, 8.273, 6.392], ["Al", 7.594, 9.568, 6.495], ["Al", 0.394, 11.039, 6.647], ["Ru", 5.072, 3.503, 6.8], ["Al", 4.479, 12.387, 6.816], ["Al", 10.79, 0.189, 6.858], ["Ru", 9.103, 4.819, 6.975], ["Ru", 1.887, 6.427, 7.019], ["Al", 3.43, 1.593, 7.08], ["Al", 7.435, 2.898, 7.129], ["Ru", 5.94, 7.614, 7.144], ["Ru", -1.053, 9.041, 7.199], ["Al", 0.395, 4.403, 7.203], ["Ru", 2.797, 10.563, 7.322], ["Al", 4.198, 5.635, 7.742], ["Al", 8.532, 7.13, 7.756], ["Ru", 6.853, 11.736, 7.805], ["Ru", 5.99, 0.996, 8.144], ["Ru", 10.473, 2.275, 8.224], ["Al", -1.839, 11.11, 8.325], ["Al", 8.444, 0.664, 8.36], ["Al", 1.308, 8.702, 8.36], ["Ru", 6.74, 5.302, 8.383], ["Ru", 5.328, 9.727, 8.399], ["Al", 1.562, 12.791, 8.435], ["Ru", -0.278, 6.657, 8.436], ["Ru", 2.408, 3.828, 8.545], ["Ru", 1.403, 0.011, 8.718], ["Al", 8.553, 3.211, 9.379], ["Ru", 6.854, 7.63, 9.485], ["Ru", 3.908, 1.789, 9.514], ["Al", 3.025, 10.363, 9.627], ["Ru", 9.279, 8.841, 9.638], ["Ru", 6.073, 3.314, 9.652], ["Ru", 0.48, 10.866, 9.655], ["Al", -0.171, 4.455, 9.668], ["Al", 2.196, 6.213, 9.708], ["Al", 5.25, 12.11, 9.749], ["Al", 10.342, 0.436, 10.04], ["Ru", 8.658, 5.44, 10.201], ["Al", 1.362, 2.185, 10.238], ["Al", 4.475, 8.084, 10.248], ["Ru", 2.963, 12.768, 10.422], ["Al", 7.028, 9.978, 10.43], ["Ru", 7.7, 1.109, 10.632], ["Al", 3.804, 4.029, 10.72], ["Ru", -0.135, 6.939, 10.748], ["Al", -1.731, 11.566, 10.9], ["Ru", 2.116, 8.531, 10.966], ["Al", 0.563, 13.283, 11.04], ["Al", 6.177, 5.707, 11.059], ["Ru", 10.154, 2.77, 11.184], ["Ru", 4.633, 10.362, 11.378], ["Ru", 1.452, 4.518, 11.479], ["Ru", 6.997, 12.167, 11.589], ["Al", 8.549, 7.486, 11.599], ["Al", 5.397, 1.592, 11.607], ["Al", -0.224, 9.285, 11.715], ["Ru", 3.785, 6.285, 11.822], ["Al", 7.772, 3.4, 11.924], ["Ru", 0.658, 0.421, 11.956], ["Al", 2.176, 10.917, 12.077], ["Ru", 6.16, 8.052, 12.177], ["Ru", 3.001, 2.133, 12.294], ["Al", 10.211, 5.073, 12.35], ["Al", 4.608, 12.733, 12.442], ["Ru", 8.571, 9.798, 12.496], ["Ru", 5.413, 3.911, 12.653], ["Al", 1.464, 6.786, 12.742], ["Al", 9.371, 0.968, 12.783], ["Ru", -0.152, 11.534, 12.833], ["Al", 3.771, 8.574, 13.022], ["Ru", 7.801, 5.651, 13.074], ["Al", 0.638, 2.729, 13.158], ["Ru", 2.196, 13.244, 13.2], ["Al", 6.228, 10.346, 13.357], ["Ru", -0.94, 7.419, 13.456], ["Al", 3.029, 4.447, 13.513], ["Ru", 7.011, 1.562, 13.593], ["Al", 8.602, 12.086, 13.659], ["Ru", 1.4, 9.159, 13.781], ["Al", 5.416, 6.226, 13.848], ["Ru", 9.387, 3.284, 13.965], ["Al", 2.225, 0.369, 14.019], ["Ru", 3.81, 10.906, 14.121], ["Al", 7.794, 7.987, 14.222], ["Ru", 0.636, 5.022, 14.343], ["Al", 4.602, 2.113, 14.356], ["Ru", 6.205, 12.648, 14.464], ["Al", -0.981, 9.744, 14.54], ["Ru", 3.041, 6.775, 14.709], ["Al", 6.996, 3.869, 14.739], ["Ru", -0.173, 0.925, 14.799], ["Al", 1.426, 11.467, 14.912], ["Ru", 5.408, 8.535, 15.019], ["Al", 9.401, 5.61, 15.11], ["Ru", 2.222, 2.671, 15.172], ["Al", 3.805, 13.215, 15.247], ["Ru", 7.808, 10.29, 15.364], ["Al", 0.642, 7.35, 15.477], ["Ru", 4.618, 4.432, 15.519], ["Al", 8.606, 1.488, 15.63], ["Ru", -0.961, 12.029, 15.694], ["Al", 3.017, 9.107, 15.805], ["Ru", 7.009, 6.183, 15.886], ["Al", -0.169, 3.228, 15.991], ["Ru", 3.812, 0.32, 16.051], ["Al", 5.409, 10.845, 16.15], ["Ru", 9.41, 7.932, 16.251], ["Al", 2.226, 4.975, 16.359], ["Ru", 6.208, 2.068, 16.4], ["Al", 7.801, 12.599, 16.498], ["Ru", 0.623, 9.669, 16.596], ["Al", 4.636, 6.741, 16.714], ["Ru", 8.6, 3.813, 16.773]], "upper_crystal": {"fills_the_heights_above_A": 16.817, "vectors_A": [[11.1615, 0.0, 0.0], [-2.3917, 13.4591, 0.0], [-3.189, -5.8559, 0.1767]], "atoms_A": [["Ru", -2.562, 3.813, 16.773], ["Al", -4.953, 4.38, 17.568]]}}, "notes_on_the_results": {"doubts": ["In r²SCAN another form, within 0.01 J/m² of this one, resists 17% less."]}, "run_times": ["r²SCAN relaxation of the bulk, in our DFT code (2 atoms): 8 s on 16 vCPUs (AMD EPYC).", "search for the boundary's low forms, on the learned potentials NEP89, PET-MAD-XS and PET-MAD, 5 runs: 8,292 to 8,430 s each on 32 vCPUs (AMD EPYC, Intel Xeon).", "anneals by molecular dynamics, and relaxations with a learned potential, and not DFT, 3 runs (340 to 372 atoms): 625 to 725 s each on one shared H100.", "r²SCAN relaxation of a form of the boundary, in our DFT code, 18 runs (336 to 372 atoms): 14 to 25 s each on one H100.", "r²SCAN single points of the grains' perfect crystals, in our DFT code, 2 runs (2 atoms): 13 s each on one H100.", "r²SCAN single point of the bicrystal, in our DFT code, 2 runs (340 to 372 atoms): 169 to 222 s each on one H100.", "PBEsol relaxation of the bulk, in our DFT code (2 atoms): 6 s on 16 vCPUs (AMD EPYC).", "PBEsol single point of the bicrystal, in our DFT code (372 atoms): 46 s on one H100.", "PBEsol single points of the grains' perfect crystals, in our DFT code (2 atoms): 14 s on one H100.", "RPBE relaxation of the bulk, in our DFT code (2 atoms): 6 s on 16 vCPUs (AMD EPYC).", "RPBE single point of the bicrystal, in our DFT code (372 atoms): 40 s on one H100.", "RPBE single points of the grains' perfect crystals, in our DFT code (2 atoms): 31 s on 16 vCPUs (AMD EPYC).", "r²SCAN transmission in our DFT code, 2 runs (511 to 527 atoms): 732 to 758 s each on one H100.", "PBEsol transmission in our DFT code (527 atoms): 376 s on one H100.", "LAK transmission in our DFT code (527 atoms): 1,257 s on one H100."]}